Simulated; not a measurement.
{"formula": "RbCu4P2", "space_group": "R-3m", "property": "plasma frequency and Fermi velocity", "method": {"name": "r²SCAN", "program": "The DFT code and BoltzTraP2 26.3.1", "known_error": "In our tests on 28 metals, its plasma frequencies missed the measured ones by 13% in the median and were mostly too high, most of all in the magnets Fe and FeSn, at 1.7 and 2.6 times the measured."}, "notes": ["BoltzTraP2 interpolated the bands from 4070 irreducible k-points. The sums over the Fermi surface are at 300 K, without spin–orbit coupling. The plasma frequency is Drude's, unscreened. All electrons are taken to have one mean free path λ, which isn't calculated. Correlations that make electrons heavier are left out."], "structure": {"cell": {"a": 3.964, "c": 26.593}, "sites": [["Rb", "3a", 0, 0, 0], ["Cu", "6c", 0, 0, 0.1452], ["Cu", "6c", 0, 0, 0.4404], ["P", "6c", 0, 0, 0.2349]], "relaxed_in": "r²SCAN", "starting_structure": "a calculated one from the Alexandria database"}, "values": {"plasma_frequency_eV": 3.99, "rms_fermi_velocity_1e5_m_per_s": 6.77, "resistivity_times_mean_free_path_1e-16_ohm_m2": 22.2, "lowest_plasma_frequency_eV": 0.22, "highest_plasma_frequency_eV": 4.89, "resistivity_times_mean_free_path_along_best_axis_1e-16_ohm_m2": 14.8, "resistivity_times_mean_free_path_along_worst_axis_1e-16_ohm_m2": null}, "ground_state": {"method": "r²SCAN", "program": "dft", "energy_above_hull_meV_per_atom": 3, "magnetic_order": "none"}, "notes_on_the_results": {"notes": ["The plasma frequency is 4.89 eV in the ab plane and 0.22 along c, with a root mean square of 3.99. On their own k-mesh, these sums have 0.23 states per eV and atom at the Fermi level.", "The resistivity times λ is 14.8 × 10⁻¹⁶ Ω m² in the ab plane and 3900 along c, with a harmonic mean of 22.2. A product of over 999 isn't given as a value, since it is only rough, and the k-mesh's noise can make it far too low."]}, "run_times": {"this_property": ["r²SCAN single point with band energies (7 atoms, 432 k-points, bands at 80 k-points): 13 s on 4 vCPUs (Intel Xeon).", "r²SCAN single point with band energies, 10 runs (7 atoms, 432 k-points): from 6 s (bands at 320 k-points) to 49 s (bands at 1,357 k-points) on 16 vCPUs, summing to 3.2 min.", "BoltzTraP2, band interpolation and Boltzmann transport, 4 runs (7 atoms, 5 bands): from 4 s (80 irreducible k-points) to 14 s (1,404 irreducible k-points) on 4 vCPUs (AMD EPYC), summing to 29 s.", "BoltzTraP2, band interpolation and Boltzmann transport (7 atoms, 5 bands, 4,070 irreducible k-points): 80 s on 32 vCPUs (AMD EPYC).", "Together these used 97 vCPU-minutes."]}}